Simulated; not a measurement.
{"formula": "TiPdSn", "space_group": "F-43m", "property": "band gap", "method": {"name": "HSE06, without phonons or spin–orbit coupling, but for the values that name the coupling", "program": "dft", "known_error": "In our tests on nine compounds of Pd, Pt or Ir without moments, none an oxide, fluoride or chloride, HSE06 missed the measured gap by 0.3 eV on average, either way."}, "notes": ["HSE06's band edges were sought on its k-mesh, at points where the ground state's bands lie at or near their edges, and where its own levels pointed to a narrower gap. So a place that symmetry doesn't fix is usually taken from those bands, and is only rough.", "The change that spin–orbit coupling makes to the gap is from HSE06 made self-consistent with it.", "Coordinates of k are in the reciprocal axes of the conventional cell."], "values": {"band_gap_eV": 0.73, "gap_type": "indirect", "valence_top_at": "Γ", "conduction_bottom_at": "X", "least_direct_gap_eV": 1.65, "least_direct_gap_at": "near k = (0.17, 0.17, 0)", "band_gap_with_spin_orbit_eV": 0.71, "least_direct_gap_with_spin_orbit_eV": 1.63}, "structure": {"cell": {"a": 6.17}, "sites": [["Ti", "4a", 0, 0, 0], ["Pd", "4c", 0.25, 0.25, 0.25], ["Sn", "4b", 0.5, 0.5, 0.5]], "relaxed_in": "r²SCAN", "starting_structure": "a calculated one from the Materials Project"}, "ground_state": {"method": "r²SCAN", "program": "dft", "energy_above_hull_meV_per_atom": 0, "band_gap_eV": 0.55, "band_gap_with_spin_orbit_eV": 0.53, "magnetic_order": "none"}, "run_times": {"this_property": ["HSE06 single point with band energies, 2 runs (3 atoms, bands at 1 k-point): 7 s (4×4×4 k-mesh) and 11 s (6×6×6 k-mesh) on 16 vCPUs (AMD EPYC).", "HSE06+SOC single point with band energies (3 atoms, 4×4×4 k-mesh, bands at 1 k-point): 22 s on 16 vCPUs (AMD EPYC).", "Together these used 11 vCPU-minutes."]}}